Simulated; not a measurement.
{"conductor": "RuAl (CsCl type)", "boundary": "Σ5 (310)[001] symmetric tilt boundary", "disorientation_deg": 36.9, "guest": "Cl in place of Ru", "series": ["The resistance that guests add to the Σ5 (310)[001] symmetric tilt boundary of RuAl (CsCl type)", "The resistance that Cl adds to conductors' grain boundaries"], "method": "Landauer transmission at zero bias between two semi-infinite perfect crystals, from plane-wave PAW DFT in our DFT code, in r²SCAN, PBEsol and LAK (the meta-GGA of Lebeda, Aschebrock and Kümmel), all on one structure. The junction's potential comes from a slab of 102 atoms, with about 15 Å or more of each crystal, k-points that span 38 Å or more, a Gaussian smearing of 0.1 eV and no search for lower electronic states. The program then solved that slab again with Fermi–Dirac occupations at 300 K, on k-points that it chose for an error of 1% in the resistance (280 inequivalent ones in r²SCAN, where the table of runs counts the first run's). Each crystal's potential comes from a bulk run of its own. The plane waves fade out smoothly around 450 eV in r²SCAN, 390 eV in PBEsol and 570 eV in LAK. The conductance per area, G, is averaged over the electrons' energies at 300 K, with the atoms at rest, and is summed over 816 inequivalent k-points in r²SCAN, which the program refined. With G₁ and G₂ the perfect crystals' ballistic conductances, the specific resistance is 1/G − (1/G₁ + 1/G₂)/2, a formula that takes the arriving electrons' directions to be randomised. 1 fΩ m² is 10⁻¹⁵ Ω m². Those sizes and methods are of the cell with 3.55 guests per nm². The clean boundary has the same cutoffs, in its own repeat.", "structure_found_by": "The clean boundary is flat, ordered and at 0 K. 759 trials on interatomic potentials, ranked by the learned potential PET-MAD, proposed its forms, at the crystal's own composition. r²SCAN relaxed the best in a periodic bicrystal, whose boundaries are about 13 Å apart, and this is the lowest that ended soundly, or the simplest that ties with it. It was then set between two perfect crystals at r²SCAN's lattice, which were held at the offset of that bicrystal's grains, and r²SCAN relaxed the 18 Å between them again, in a slab with about 7 Å or more of each. At 1.18 guests per nm², a learned potential proposed the guest's sites, r²SCAN relaxed 7 of them, and the lowest sound one was taken. Each denser cell starts from that site in a smaller repeat, with no new search, so it needn't be the lowest form at its coverage, and whether it would form wasn't calculated. Every cell was relaxed as a bicrystal with guests at one of its two boundaries, whose grains could part and slide, and then between perfect crystals as the clean one was. The guests are an ordered array, and not a random one. The dilute guest had no moment over 0.1 μB, so no cell has spin.", "tests": "On 15 ordered grain boundaries in 11 conductors, 25 Å of each crystal in the slab changed the resistance by at most 0.5%. Relaxing a region about 10 Å thicker around each of those boundaries changed its resistance by at most 2%. As a second code, SIESTA with TBtrans repeated 200 of our smaller ordered boundaries in PBEsol, on the same structures and by the same formula. Of those, 95 had a guest, and 183 were drawn at random. It gave no result on 2 more. Our DFT code's whole resistance differed from SIESTA's by a median 1.3%, and by at most 20%. In seven null tests, in which the guest was the host's own atom in a shaken supercell, the resistance came within 1.5% of the clean boundary's, and our margin for a real change is twice that. Without the refined run, what the guests add in the main method moved by a median 0.2% of the clean boundary's resistance, and by at most 3%, in 51 cells of 19 cases. A null test at copper's coherent twin was then 3.6% off, so without that run the margin is 7% at a boundary that reflects under a tenth.", "lab_check": "We found no usable measurement of what a known amount of an impurity adds to a boundary's resistance. On elemental metals' clean boundaries this method missed its lab check, as in earlier studies, since real polycrystals resisted up to several times as much.", "the_dilute_site": {"about": "In r²SCAN, PBEsol and RPBE, on r²SCAN's structures, scaled to each method's lattice, at a fixed length and at 0 K. A negative energy favours the boundary over the guest's lowest such site in the bulk. In 20 tests, twice the area moved such an energy by about 0.04 eV on average (3 to 6% of the mean size), and by 0.2 eV at most. The lab check above isn't of these energies.", "sort": "in place of Ru", "distance_from_the_boundary's_plane_A": 0.24, "segregation_energy_eV": {"r²SCAN": -1.83, "PBEsol": -1.78, "RPBE": -1.58}}, "by_coverage": [{"guests_per_nm2": 1.18, "guests'_spacing_along_their_rows_and_between_those_A": [8.9, 9.5], "doubts": ["Some of these results are doubtful; see the notes after them."], "results": {"r²SCAN": {"specific_resistance_fOhm_m2": 2.19, "conductance_per_fOhm_m2": 0.3385, "perfect_crystal's_ballistic_conductance_per_fOhm_m2": 1.31, "percent_of_channels_reflected": 74.1, "program's_estimate_of_the_k_sum's_error_in_the_conductance_percent": 0.6}, "PBEsol": {"specific_resistance_fOhm_m2": 2.05, "conductance_per_fOhm_m2": 0.3554, "perfect_crystal's_ballistic_conductance_per_fOhm_m2": 1.31, "percent_of_channels_reflected": 72.9, "program's_estimate_of_the_k_sum's_error_in_the_conductance_percent": 0.7}, "LAK": {"specific_resistance_fOhm_m2": 2.36, "conductance_per_fOhm_m2": 0.3195, "perfect_crystal's_ballistic_conductance_per_fOhm_m2": 1.3, "percent_of_channels_reflected": 75.5, "program's_estimate_of_the_k_sum's_error_in_the_conductance_percent": 0.5}}, "clean_boundary's_specific_resistance_fOhm_m2": {"r²SCAN": 2.38, "PBEsol": 2.23, "LAK": 2.56}, "added_resistance_fOhm_m2": {"r²SCAN": -0.19, "PBEsol": -0.18, "LAK": -0.2}, "added_as_percent_of_the_clean": {"r²SCAN": -8, "PBEsol": -8, "LAK": -8}, "agreement": "All 3 methods with a value have it lower the resistance, by 8%.", "in_r²SCAN": {"guest's_neighbours_within_1.25_times_its_shortest_bonds_A": {"Al": [2.32, 2.7], "Ru": [2.33, 2.33, 2.47, 2.47]}, "widening_over_the_clean_boundary_A": 0.08, "grains'_slide_from_the_start_A": 0.18, "largest_change_in_a_distance_under_3.5_A_from_the_start_A": 0.07, "guest's_Bader_charge_e": -0.82}, "notes_on_the_results": {"doubts": ["In the transmission's longer slab r²SCAN leaves a force of 0.11 eV/Å on a relaxed atom."]}}, {"guests_per_nm2": 3.55, "guests'_spacing_along_their_rows_and_between_those_A": [3.0, 9.4], "doubts": ["Some of these results are doubtful; see the notes after them."], "results": {"r²SCAN": {"specific_resistance_fOhm_m2": 2.44, "conductance_per_fOhm_m2": 0.3122, "perfect_crystal's_ballistic_conductance_per_fOhm_m2": 1.3, "percent_of_channels_reflected": 76.1, "program's_estimate_of_the_k_sum's_error_in_the_conductance_percent": 0.8}, "PBEsol": {"specific_resistance_fOhm_m2": 2.23, "conductance_per_fOhm_m2": 0.334, "perfect_crystal's_ballistic_conductance_per_fOhm_m2": 1.31, "percent_of_channels_reflected": 74.6, "program's_estimate_of_the_k_sum's_error_in_the_conductance_percent": 0.8}, "LAK": {"specific_resistance_fOhm_m2": 2.67, "conductance_per_fOhm_m2": 0.2903, "perfect_crystal's_ballistic_conductance_per_fOhm_m2": 1.3, "percent_of_channels_reflected": 77.7, "program's_estimate_of_the_k_sum's_error_in_the_conductance_percent": 0.9}}, "clean_boundary's_specific_resistance_fOhm_m2": {"r²SCAN": 2.38, "PBEsol": 2.23, "LAK": 2.56}, "added_resistance_fOhm_m2": {"r²SCAN": 0.05, "PBEsol": 0.0, "LAK": 0.12}, "added_as_percent_of_the_clean": {"r²SCAN": 2, "PBEsol": 0, "LAK": 5}, "agreement": "The change is within our margin of 3% in some of the methods.", "in_r²SCAN": {"guest's_neighbours_within_1.25_times_its_shortest_bonds_A": {"Ru": [2.48, 2.48, 2.6, 2.6], "Al": [2.5, 2.5], "Cl": [2.98, 2.98]}, "widening_over_the_clean_boundary_A": 0.23, "grains'_slide_from_the_start_A": 0.02, "largest_change_in_a_distance_under_3.5_A_from_the_start_A": 0.44, "guest's_Bader_charge_e": -0.8}, "notes_on_the_results": {"doubts": ["In the transmission's longer slab r²SCAN leaves a force of 0.11 eV/Å on a relaxed atom."]}}], "the_boundary": {"about": "In r²SCAN, for the clean boundary in the periodic bicrystal. A bond joins unlike atoms within 3.23 Å. An atom is disturbed if its neighbours lie, as a root mean square, over a tenth of the shortest bond from their places in either grain.", "lattice_constants_A": [2.983, 2.983, 2.983], "energy_J_m2": 1.424, "excess_volume_A3_per_A2": 0.25, "repeat's_area_A2": 28.1, "the_boundary's_plane_is": "no mirror or glide plane", "disturbed_atoms_per_nm2": 42.6, "net_bonds_missing_per_nm2": 21.3, "shortest_distances_A": {"bicrystal": {"Al–Al": 2.65, "Al–Ru": 2.41, "Ru–Ru": 2.57}, "bulk": {"Al–Al": 2.98, "Al–Ru": 2.58, "Ru–Ru": 2.98}}}, "structure_at_3.55_guests_per_nm2": {"guest's_place_among_the_atoms_between_counted_from_0": 20, "repeat_in_the_plane_A": [[2.983, 0.0, 0.0], [0.0, 9.4332, 0.0]], "lower_crystal": {"fills_the_heights_below_A": 3.13, "vectors_A": [[2.983, 0.0, 0.0], [0.0, 9.4332, 0.0], [0.0, -2.83, 0.9433]], "atoms_A": [["Ru", 1.493, 1.037, 6.432], ["Al", 2.984, 0.094, 8.319]]}, "atoms_between_A": [["Al", 0.001, 4.808, 3.601], ["Ru", 1.493, 0.088, 3.596], ["Al", 0.001, 1.986, 4.535], ["Ru", 1.493, 6.693, 4.541], ["Al", 0.001, 8.575, 5.498], ["Ru", 1.493, 3.872, 5.493], ["Ru", 1.493, 1.045, 6.404], ["Al", 0.001, 5.752, 6.438], ["Al", 0.002, 2.934, 7.374], ["Ru", 1.493, 7.622, 7.385], ["Al", 0.002, 0.11, 8.267], ["Ru", 1.493, 4.814, 8.331], ["Ru", 1.493, 2.016, 9.283], ["Al", 0.002, 6.622, 9.323], ["Ru", 1.493, 8.546, 10.124], ["Al", 0.002, 3.892, 10.207], ["Al", 0.002, 0.927, 10.962], ["Ru", 1.493, 5.686, 11.36], ["Al", 0.002, 7.718, 11.931], ["Ru", 1.493, 0.065, 13.039], ["Cl", 0.002, 2.196, 13.11], ["Al", 0.002, 5.485, 13.458], ["Ru", 1.493, 3.707, 14.399], ["Al", 0.002, 8.281, 14.641], ["Ru", 1.493, 6.408, 15.38], ["Al", 0.002, 1.728, 15.566], ["Ru", 1.493, 9.308, 16.33], ["Al", 0.002, 4.571, 16.376], ["Ru", 1.493, 2.716, 17.316], ["Al", 0.001, 7.41, 17.3], ["Ru", 1.493, 5.542, 18.255], ["Al", 0.001, 0.811, 18.258], ["Al", 0.001, 3.662, 19.2], ["Ru", 1.493, 8.363, 19.186], ["Al", 0.001, 6.477, 20.136], ["Ru", 1.493, 1.765, 20.133], ["Al", 0.001, 9.312, 21.072], ["Ru", 1.493, 4.594, 21.089]], "upper_crystal": {"fills_the_heights_above_A": 21.547, "vectors_A": [[-2.983, 0.0, 0.0], [0.0, -9.4332, 0.0], [0.0, 2.83, 0.9433]], "atoms_A": [["Ru", 1.493, 2.708, 17.302], ["Al", 0.001, 3.651, 19.189]]}}, "run_times": ["r²SCAN relaxation between two leads, in our DFT code, 3 runs (66 to 198 atoms): 15 to 16 s each on one H200.", "r²SCAN relaxation of a bicrystal and its third vector, in our DFT code, 2 runs (156 atoms): 15 to 17 s each on one H200.", "r²SCAN transmission in our DFT code, 3 runs (102 to 306 atoms): 135 to 2,713 s each on one H200.", "PBEsol transmission in our DFT code, 3 runs (102 to 306 atoms): 88 to 1,388 s each on one H200.", "LAK transmission in our DFT code, 3 runs (102 to 306 atoms): 197 to 6,761 s each on one H200.", "r²SCAN relaxation of a bicrystal and its third vector, in our DFT code, 2 runs (52 atoms): 48 to 113 s each on 16 vCPUs (AMD EPYC)."]}